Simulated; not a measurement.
{"formula": "SbAs3Se6", "space_group": "P2_1/m", "property": "infrared spectrum", "method": {"name": "r²SCAN+rVV10, from the harmonic vibrations at Γ and the Born charges, with the response to a field in r²SCAN", "program": "dft", "known_error": "In our tests of r²SCAN on 200 measured infrared and Raman lines of 41 crystals, half of the frequencies were within 1.6% and nine in ten within 7%, soft ones worst, but no intensity was compared with a measurement."}, "notes": ["By symmetry, the optical modes are 20Ag + 10Bg, seen in Raman spectra alone; and 9Au + 18Bu, seen in infrared spectra alone.", "Only a few kinds of bond are examined in naming a mode's motion, so it may also stretch others.", "The lines are at their harmonic, transverse frequencies. Stability away from Γ wasn't calculated. Intensities are areas, averaged over directions and for a mole of the formula as it's written. A relative one has the largest as 100, and is null where symmetry forbids the line. Brackets give the direction of the field that is absorbed. Only the main shares of the kinetic energy are given.", "The values leave out spin–orbit coupling.", "The remaining notes are on the crystal's structure and ground state.", "Without spin–orbit coupling, a narrow gap in r²SCAN+rVV10 of a compound of Sb, Te, Hg or Tl can be too wide as well as too narrow."], "values": {"infrared_active_lines": 27, "strongest_line_cm-1": 76, "its_intensity_km_per_mol": 1489, "total_intensity_km_per_mol": 5239, "highest_polar_longitudinal_frequency_cm-1": 266, "lines": [{"frequency_cm-1": 22, "symmetry": "Bu (⊥ b)", "relative_intensity": 0, "raman_active": false, "kinetic_energy": "Se 60%, As 26%"}, {"frequency_cm-1": 24, "symmetry": "Au (∥ b)", "relative_intensity": 0, "raman_active": false, "kinetic_energy": "Se 53%, As 41%"}, {"frequency_cm-1": 36, "symmetry": "Bu (⊥ b)", "relative_intensity": 2, "raman_active": false, "kinetic_energy": "Se 65%, As 27%"}, {"frequency_cm-1": 37, "symmetry": "Ag", "relative_intensity": null, "raman_active": true, "kinetic_energy": "Se 60%, As 35%"}, {"frequency_cm-1": 42, "symmetry": "Ag", "relative_intensity": null, "raman_active": true, "kinetic_energy": "Sb 56%, Se 32%"}, {"frequency_cm-1": 46, "symmetry": "Bg", "relative_intensity": null, "raman_active": true, "kinetic_energy": "Se 56%, As 25%, Sb 19%"}, {"frequency_cm-1": 46, "symmetry": "Bu (⊥ b)", "relative_intensity": 24, "raman_active": false, "kinetic_energy": "Se 48%, Sb 29%, As 23%"}, {"frequency_cm-1": 56, "symmetry": "Bg", "relative_intensity": null, "raman_active": true, "kinetic_energy": "As 51%, Se 45%", "motion": "stretches As–Se"}, {"frequency_cm-1": 57, "symmetry": "Au (∥ b)", "relative_intensity": 18, "raman_active": false, "kinetic_energy": "As 53%, Sb 27%, Se 20%"}, {"frequency_cm-1": 59, "symmetry": "Bu (⊥ b)", "relative_intensity": 2, "raman_active": false, "kinetic_energy": "Se 52%, Sb 27%, As 22%"}, {"frequency_cm-1": 60, "symmetry": "Bg", "relative_intensity": null, "raman_active": true, "kinetic_energy": "As 35%, Sb 34%, Se 31%"}, {"frequency_cm-1": 63, "symmetry": "Bg", "relative_intensity": null, "raman_active": true, "kinetic_energy": "As 55%, Se 29%, Sb 16%", "motion": "stretches As–Se"}, {"frequency_cm-1": 64, "symmetry": "Ag", "relative_intensity": null, "raman_active": true, "kinetic_energy": "Se 70%, As 26%"}, {"frequency_cm-1": 67, "symmetry": "Ag", "relative_intensity": null, "raman_active": true, "kinetic_energy": "Se 58%, As 34%"}, {"frequency_cm-1": 68, "symmetry": "Au (∥ b)", "relative_intensity": 6, "raman_active": false, "kinetic_energy": "As 73%, Se 25%", "motion": "stretches As–Se"}, {"frequency_cm-1": 72, "symmetry": "Bu (⊥ b)", "relative_intensity": 28, "raman_active": false, "kinetic_energy": "Se 54%, Sb 23%, As 23%"}, {"frequency_cm-1": 76, "symmetry": "Au (∥ b)", "relative_intensity": 100, "raman_active": false, "kinetic_energy": "Se 71%, As 25%", "motion": "stretches As–Se"}, {"frequency_cm-1": 78, "symmetry": "Ag", "relative_intensity": null, "raman_active": true, "kinetic_energy": "Se 55%, Sb 24%, As 21%"}, {"frequency_cm-1": 78, "symmetry": "Au (∥ b)", "relative_intensity": 21, "raman_active": false, "kinetic_energy": "Se 62%, As 19%, Sb 18%", "motion": "stretches As–Se"}, {"frequency_cm-1": 91, "symmetry": "Bg", "relative_intensity": null, "raman_active": true, "kinetic_energy": "As 70%, Se 30%"}, {"frequency_cm-1": 94, "symmetry": "Ag", "relative_intensity": null, "raman_active": true, "kinetic_energy": "Se 61%, As 35%"}, {"frequency_cm-1": 98, "symmetry": "Ag", "relative_intensity": null, "raman_active": true, "kinetic_energy": "Se 92%"}, {"frequency_cm-1": 99, "symmetry": "Bu (⊥ b)", "relative_intensity": 1, "raman_active": false, "kinetic_energy": "Se 76%, As 16%"}, {"frequency_cm-1": 105, "symmetry": "Bu (⊥ b)", "relative_intensity": 2, "raman_active": false, "kinetic_energy": "Se 67%, As 33%"}, {"frequency_cm-1": 107, "symmetry": "Ag", "relative_intensity": null, "raman_active": true, "kinetic_energy": "Se 48%, As 31%, Sb 21%"}, {"frequency_cm-1": 109, "symmetry": "Bg", "relative_intensity": null, "raman_active": true, "kinetic_energy": "Se 99%"}, {"frequency_cm-1": 112, "symmetry": "Ag", "relative_intensity": null, "raman_active": true, "kinetic_energy": "As 60%, Se 32%", "motion": "stretches As–Se"}, {"frequency_cm-1": 121, "symmetry": "Ag", "relative_intensity": null, "raman_active": true, "kinetic_energy": "Se 83%"}, {"frequency_cm-1": 124, "symmetry": "Au (∥ b)", "relative_intensity": 2, "raman_active": false, "kinetic_energy": "Se 98%"}, {"frequency_cm-1": 129, "symmetry": "Bu (⊥ b)", "relative_intensity": 23, "raman_active": false, "kinetic_energy": "Se 79%, As 21%"}, {"frequency_cm-1": 130, "symmetry": "Ag", "relative_intensity": null, "raman_active": true, "kinetic_energy": "Se 72%, As 27%"}, {"frequency_cm-1": 137, "symmetry": "Bg", "relative_intensity": null, "raman_active": true, "kinetic_energy": "Se 83%", "motion": "stretches As–Se"}, {"frequency_cm-1": 137, "symmetry": "Au (∥ b)", "relative_intensity": 16, "raman_active": false, "kinetic_energy": "Se 89%", "motion": "stretches As–Se"}, {"frequency_cm-1": 143, "symmetry": "Bu (⊥ b)", "relative_intensity": 14, "raman_active": false, "kinetic_energy": "Se 85%"}, {"frequency_cm-1": 144, "symmetry": "Au (∥ b)", "relative_intensity": 27, "raman_active": false, "kinetic_energy": "Se 53%, As 42%", "motion": "stretches As–Se"}, {"frequency_cm-1": 144, "symmetry": "Bg", "relative_intensity": null, "raman_active": true, "kinetic_energy": "Se 100%"}, {"frequency_cm-1": 146, "symmetry": "Bg", "relative_intensity": null, "raman_active": true, "kinetic_energy": "Se 54%, As 42%", "motion": "stretches As–Se"}, {"frequency_cm-1": 150, "symmetry": "Bu (⊥ b)", "relative_intensity": 6, "raman_active": false, "kinetic_energy": "Se 86%", "motion": "stretches As–Se"}, {"frequency_cm-1": 154, "symmetry": "Ag", "relative_intensity": null, "raman_active": true, "kinetic_energy": "Se 99%"}, {"frequency_cm-1": 161, "symmetry": "Bu (⊥ b)", "relative_intensity": 19, "raman_active": false, "kinetic_energy": "Se 87%"}, {"frequency_cm-1": 164, "symmetry": "Au (∥ b)", "relative_intensity": 2, "raman_active": false, "kinetic_energy": "Se 70%, Sb 21%"}, {"frequency_cm-1": 166, "symmetry": "Bg", "relative_intensity": null, "raman_active": true, "kinetic_energy": "Se 73%, Sb 20%"}, {"frequency_cm-1": 175, "symmetry": "Ag", "relative_intensity": null, "raman_active": true, "kinetic_energy": "Se 87%"}, {"frequency_cm-1": 184, "symmetry": "Bu (⊥ b)", "relative_intensity": 19, "raman_active": false, "kinetic_energy": "Se 61%, As 38%", "motion": "stretches As–Se"}, {"frequency_cm-1": 186, "symmetry": "Ag", "relative_intensity": null, "raman_active": true, "kinetic_energy": "Se 78%, Sb 19%"}, {"frequency_cm-1": 196, "symmetry": "Ag", "relative_intensity": null, "raman_active": true, "kinetic_energy": "Se 62%, Sb 24%"}, {"frequency_cm-1": 206, "symmetry": "Ag", "relative_intensity": null, "raman_active": true, "kinetic_energy": "Se 51%, As 43%", "motion": "stretches As–Se"}, {"frequency_cm-1": 209, "symmetry": "Bu (⊥ b)", "relative_intensity": 2, "raman_active": false, "kinetic_energy": "As 52%, Se 43%", "motion": "stretches As–Se"}, {"frequency_cm-1": 210, "symmetry": "Bu (⊥ b)", "relative_intensity": 5, "raman_active": false, "kinetic_energy": "Se 45%, As 31%, Sb 23%", "motion": "stretches As–Se"}, {"frequency_cm-1": 219, "symmetry": "Ag", "relative_intensity": null, "raman_active": true, "kinetic_energy": "As 58%, Se 32%", "motion": "stretches As–Se"}, {"frequency_cm-1": 219, "symmetry": "Bu (⊥ b)", "relative_intensity": 0, "raman_active": false, "kinetic_energy": "Se 48%, As 35%, Sb 16%", "motion": "stretches As–Se"}, {"frequency_cm-1": 239, "symmetry": "Bu (⊥ b)", "relative_intensity": 1, "raman_active": false, "kinetic_energy": "As 55%, Se 45%", "motion": "stretches As–Se"}, {"frequency_cm-1": 240, "symmetry": "Ag", "relative_intensity": null, "raman_active": true, "kinetic_energy": "As 54%, Se 44%", "motion": "stretches As–Se"}, {"frequency_cm-1": 248, "symmetry": "Bu (⊥ b)", "relative_intensity": 7, "raman_active": false, "kinetic_energy": "As 61%, Se 39%", "motion": "stretches As–Se"}, {"frequency_cm-1": 249, "symmetry": "Ag", "relative_intensity": null, "raman_active": true, "kinetic_energy": "As 56%, Se 43%", "motion": "stretches As–Se"}, {"frequency_cm-1": 250, "symmetry": "Ag", "relative_intensity": null, "raman_active": true, "kinetic_energy": "As 56%, Se 42%", "motion": "stretches As–Se"}, {"frequency_cm-1": 264, "symmetry": "Bu (⊥ b)", "relative_intensity": 2, "raman_active": false, "kinetic_energy": "As 52%, Se 44%", "motion": "stretches As–Se"}]}, "structure": {"cell": {"a": 11.642, "b": 3.809, "c": 12.126, "beta": 107.32}, "sites": [["Sb", "2e", 0.1679, 0.25, 0.4781], ["As", "2e", 0.3645, 0.25, 0.947], ["As", "2e", 0.5882, 0.25, 0.6299], ["As", "2e", 0.9143, 0.25, 0.1488], ["Se", "2e", 0.14, 0.25, 0.9928], ["Se", "2e", 0.2532, 0.25, 0.2959], ["Se", "2e", 0.5602, 0.25, 0.8944], ["Se", "2e", 0.6041, 0.25, 0.437], ["Se", "2e", 0.7385, 0.25, 0.2149], ["Se", "2e", 0.984, 0.25, 0.6312]], "relaxed_in": "r²SCAN+rVV10", "starting_structure": "a calculated one from the Alexandria database"}, "ground_state": {"method": "r²SCAN+rVV10", "program": "dft", "energy_above_hull_meV_per_atom": 27, "magnetic_order": "none"}, "notes_on_the_results": {"notes": ["The Born charges, as means over directions and each element's atoms, are 5.05 for Sb, 3.90 for As and −2.79 for Se. A line's dipole needn't follow from the mean Born charges, since their principal values run from 1.92 to 7.78 for Sb, from 1.12 to 7.02 for As and from −4.77 to −0.41 for Se."]}, "run_times": {"this_property": ["r²SCAN+rVV10 finite-difference Γ-point phonons with their ground state (20 atoms, 72 k-points): 23 s on one H100 GPU.", "r²SCAN+rVV10 finite-difference Γ-point phonons with their ground state (20 atoms, 320 k-points): 29 min on 16 vCPUs (AMD EPYC).", "r²SCAN DFPT permittivity and Born charges with their ground state (20 atoms, 72 k-points, further k-points of its own for the field's response): 14 s on one H100 GPU.", "Together these used 7.9 vCPU-hours and 37 s of an H100."]}}